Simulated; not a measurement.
{"formula": "Na3CuO3", "space_group": "P4_2/mnm", "property": "band gap", "method": {"name": "HSE06, without phonons or spin–orbit coupling, but for the values that name the coupling", "program": "dft", "known_error": "In our one test on a compound with trivalent Cu, Ag or Au, the mixed-valent AgO, HSE06's gap was a few tenths of an eV narrower than the measured one, though it often overstates other metals' gaps between d levels."}, "notes": ["If this gap lies between the filled and the empty d levels of Cu, HSE06 may overstate it, since in pyrite it sets such levels over 1 eV farther apart than GW does (Zhang and Jiang, 2021, Front. Chem. 9, 747972)."], "caution": "The crystal's structure or ground state is in some doubt; see the notes after the results.", "structure": {"cell": {"a": 9.126, "c": 4.421}, "sites": [["Na", "4f", 0.1498, 0.1498, 0], ["Na", "8i", 0.1269, 0.6287, 0], ["Cu", "4f", 0.3905, 0.3905, 0], ["O", "4g", 0.405, 0.595, 0], ["O", "8i", 0.1916, 0.3942, 0]], "relaxed_in": "r²SCAN", "starting_structure": "a calculated one from the Materials Project"}, "values": {"band_gap_eV": 2.78, "gap_type": "direct", "valence_top_at": "A", "conduction_bottom_at": "A", "least_direct_gap_eV": 2.78, "band_gap_with_spin_orbit_eV": 2.78}, "ground_state": {"method": "r²SCAN", "program": "dft", "energy_above_hull_meV_per_atom": 17, "band_gap_eV": 1.53, "magnetic_order": "none"}, "notes_on_the_results": {"notes": ["Spin–orbit coupling doesn't change the gap in r²SCAN on this structure, and so is taken not to change HSE06's.", "In hindsight, the test on AgO probably shows no error of HSE06's.", "The remaining notes are on the crystal's structure and ground state.", "The crystal lies 17 meV per atom above another structure of this formula, one from the Materials Project in space group Cmce."]}, "run_times": {"this_property": ["HSE06 single point with band energies (28 atoms, 45 k-points, bands at 6 k-points): 36 s on 16 vCPUs (Intel Xeon).", "r²SCAN+SOC single point with band energies (28 atoms, 24 k-points, with a search for the band edges over many further k-points): 19 s on 16 vCPUs (Intel Xeon).", "Together these used 15 vCPU-minutes.", "Of these, the runs added for a study of the band edges with spin–orbit coupling (methods run: r²SCAN+SOC) used 5.1 vCPU-minutes.", "A calculation may also rest on runs that weren't added for it."]}}